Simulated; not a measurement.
{"case": "O as an interstitial at the interface of NiGe(212) on Ge(001)", "method": "The results below are calculated by density functional theory, and not measured. Each follows the name of its functional. The learned potential PET-MAD relaxed 330 starting structures. From its lowest, the roomiest holes and displacements of the best, r²SCAN in our DFT code (PAW, 500 eV, Gaussian smearing of 0.1 eV) relaxed 40 to 0.02 eV/Å on a shifted 3×3 k-mesh, and gave the listed sites' values on 6×5. The slab has a dipole correction. Its two ends are held, at the distance that PET-MAD's relaxation or else the clean cell gave, unless r²SCAN's stress across it was over 0.3 GPa and so reset that. HSE06, also in our DFT code, ran on the whole cell at r²SCAN's structures. Its value is its difference from r²SCAN on 2×2, added to r²SCAN's. Taking that on 2×2 with another shift instead moves the energies and shifts that are given by up to 0.04 eV. For 3 of HSE06's sites our DFT code warned that a state with a gap or unpaired electrons might lie lower, which wasn't pursued. Band edges are the bulk crystal's in the same functional, placed in the cell by the potential at its atoms. For the lower density, only each region's lowest site, and any undistorted rival of a distorted one, were relaxed again by r²SCAN in a wider cell, with spin where they had it and values on 2×4. The meshes leave a change of under about 0.03 eV between the densities unresolved. A site has spin only where a moment is given. Nothing has spin–orbit coupling.", "check_against_measurements": "This method failed its check against measurements: r²SCAN missed 14 segregation and partition energies at silicides and germanides by 0.46 eV (root mean square), against 0.28 eV for guessing zero, though nearly all of those rest on one study each and about half weren't at equilibrium. Its shifts at the lowest site missed 22 measured changes in the effective barrier, mostly at unknown densities of dopant, by 0.26 eV, against 0.29 eV for guessing no change, and had the right sign for only 11 of the 15 that were 0.1 eV or more. No measurement tested the segregation energy from the semiconductor's interior, which site is lowest, the barriers themselves, or any value in HSE06 or at the lower density.", "numerical_checks": "In 24 cases at contacts, r²SCAN single points in VASP came within 0.08 eV of our DFT code's for one segregation energy each and any shift, and a finer k-mesh moved those by up to 0.04 eV. A longer search found no lower site for that energy but for a form of Se in Si that only a dense sheet can take. A slab thinner by a fifth moved four dopants' energies at one contact by up to 0.07 eV from the semiconductor's interior and 0.13 eV from the metal's.", "limits": "This is one ordered interface at 0 K, with one dopant atom in each cell. It has no steps, dislocations, vacancies, clusters or second phases, which can dominate a real sample, and nothing tests whether so much of the dopant would dissolve.", "interface": "Calculated figures here are r²SCAN's, unless another method is named. NiGe (MnP type, space group Pnma, with a = 5.31, b = 3.45 and c = 5.80 Å before straining) is laid with its (212) face on Ge(001), and its [−1 0 1] direction along the semiconductor's [1 −1 0]. The semiconductor has r²SCAN's own lattice, and the contact is strained to fit it, by +2.1% along that direction and +1.1% across it, with a shear strain of 2.2%. That leaves it under a mean tension of 3.5 GPa, which a relaxed film lacks. That stress lowers a dopant's energy inside the contact by about 0.11 eV for each 5 Å³ that it adds, and does the opposite for one that shrinks the crystal. This orientation was picked because it fits a small cell, and needn't be the one in which a real film grows. The Ge ends in a plane of 3 Ge (a whole one has 4), with 1 bond between those atoms. The next plane has 1 Ni, and the one over it 4 Ni and 4 Ge. At the interface, 1 Ni lies off the contact's own sites, and is counted with it. The bonds from the semiconductor to the contact, up to 1.2 times the sum of the covalent radii, are 10 Ge–Ni of 2.33 to 2.55 Å and 3 Ge–Ge of 2.63 to 2.83 Å. The slab has 30 Å of the semiconductor under 17 Å of the contact. The contact's far face is held on the strained crystal's sites, and is bare. Hydrogen closes every bond of the semiconductor's far face. The learned potential PET-MAD searched over where each crystal ends and how the two lie, with single atoms of Ni and Ge added or removed, and r²SCAN relaxed 10 of its lowest structures. The lowest of those was taken. Short anneals with that potential then found no lower arrangement of the same atoms. The search may have missed a lower structure, and kept only abrupt ones, so any mixing or further reaction of the two crystals is left out. The structure wasn't compared with a measured one.", "definitions": "The segregation energy is that of the cell with O on the lowest site found at the interface, less that with it on the lowest found in one side's interior, both as an interstitial. It is negative where the dopant prefers the interface, which reaches from about 3.6 Å under the boundary to 3.9 Å over it. The boundary is the height at which Ge, below, meets NiGe. The energies in sites count from that lowest site at the interface. Every cell is neutral and has one dopant, so in an interior too the dopants form a sheet. Its carriers can pass to the other side, 1 to 2 nm away, so that reference isn't a bulk crystal's at a set Fermi level. The shift is the doped cell's barrier for electrons less the clean cell's, from the electrostatic potential at the deep atoms of each side, so that it includes any band bending in the first 1 to 2 nm. The barrier for holes changes by as much the other way. A barrier lies between the Fermi level and a band edge of bulk Ge, and is negative where the Fermi level is in that band. O was also tried in place of Ge or Ni, with DFT only where the potential put that near the lowest. Sites that replace different atoms are compared at the chemical potentials that the crystals Ge and NiGe set.", "warnings": ["HSE06 had a coarse k-mesh here, on which other contacts' shifts were up to about 0.1 eV off.", "In r²SCAN the fit leaves NiGe under a mean tension of 3.5 GPa, which can move a misfitting dopant's energy there by tenths of an eV from a relaxed film's.", "Some of these results are doubtful; see the notes after them."], "dopant_density_in_1e14_per_cm2": 1.55, "segregation_energy_eV": {"from the interior of Ge": {"r2SCAN": -0.76, "HSE06": -0.7}, "from the interior of NiGe": {"r2SCAN": -1.92, "HSE06": -2.08}}, "electron_barrier_shift_eV": {"r2SCAN": -0.01, "HSE06": -0.02}, "lowest_site_at_the_interface": {"relaxed_in": "r2SCAN", "place": "the interface", "sort": "as an interstitial", "height_over_the_boundary_A": -0.9, "neighbours": "2 Ge at 1.79 to 1.80 Å"}, "partition_energy_eV": {"inside NiGe less inside Ge": {"r2SCAN": 1.16, "HSE06": 1.39}}, "barriers_eV": {"r2SCAN": {"clean": {"for electrons": 0.35, "for holes": 0.01}, "doped": {"for electrons": 0.34, "for holes": 0.02}}, "HSE06": {"clean": {"for electrons": 0.61, "for holes": 0.13}, "doped": {"for electrons": 0.59, "for holes": 0.15}}}, "at_a_lower_density_in_r2SCAN": {"dopant_density_in_1e14_per_cm2": 0.78, "segregation_energy_eV": {"from the interior of Ge": -0.75, "from the interior of NiGe": -1.9}, "electron_barrier_shift_eV": -0.01, "neighbours_at_the_interface": "2 Ge at 1.79 to 1.80 Å"}, "over_all_sorts_of_site_in_r2SCAN": {"lowest_sort": {"at the interface": "as an interstitial", "inside Ge": "as an interstitial", "inside NiGe": "in place of Ni"}, "segregation_energy_eV": {"from the interior of Ge": -0.76, "from the interior of NiGe": -1.51}, "electron_barrier_shift_eV": -0.01}, "sites": [{"relaxed_in": "r2SCAN", "place": "the interior of Ge", "sort": "as an interstitial", "height_over_the_boundary_A": -15.4, "neighbours": "2 Ge at 1.77 Å", "counts_as_the_interface": false, "energy_eV": {"r2SCAN": 0.78}}, {"relaxed_in": "r2SCAN", "place": "the interior of Ge", "sort": "as an interstitial", "height_over_the_boundary_A": -14.5, "neighbours": "2 Ge at 1.77 Å", "counts_as_the_interface": false, "energy_eV": {"r2SCAN": 0.76, "HSE06": 0.7}}, {"relaxed_in": "r2SCAN", "place": "the interface", "sort": "as an interstitial", "height_over_the_boundary_A": -2.0, "neighbours": "2 Ge at 1.79 to 1.80 Å", "counts_as_the_interface": true, "energy_eV": {"r2SCAN": 0.24}, "electron_barrier_shift_eV": {"r2SCAN": 0.01}}, {"relaxed_in": "r2SCAN", "place": "the interface", "sort": "as an interstitial", "height_over_the_boundary_A": -1.5, "neighbours": "2 Ge at 1.78 to 1.79 Å", "counts_as_the_interface": true, "energy_eV": {"r2SCAN": 0.16}, "electron_barrier_shift_eV": {"r2SCAN": -0.15}}, {"relaxed_in": "r2SCAN", "place": "the interface", "sort": "as an interstitial", "height_over_the_boundary_A": -1.5, "neighbours": "2 Ge at 1.78 to 1.80 Å", "counts_as_the_interface": true, "energy_eV": {"r2SCAN": 0.19}, "electron_barrier_shift_eV": {"r2SCAN": 0.07}}, {"relaxed_in": "r2SCAN", "place": "the interface", "sort": "as an interstitial", "height_over_the_boundary_A": -0.9, "neighbours": "2 Ge at 1.79 to 1.80 Å", "counts_as_the_interface": true, "energy_eV": {"r2SCAN": 0.0, "HSE06": 0.0}, "electron_barrier_shift_eV": {"r2SCAN": -0.01, "HSE06": -0.02}}, {"relaxed_in": "r2SCAN", "place": "the interface", "sort": "in place of Ni", "height_over_the_boundary_A": 0.3, "neighbours": "3 Ge at 1.90 to 1.96 Å", "replaces_atom": 122, "moved_off_that_site_A": 1.3, "counts_as_the_interface": true, "energy_eV": {"r2SCAN": 0.07}, "electron_barrier_shift_eV": {"r2SCAN": 0.04}}, {"relaxed_in": "r2SCAN", "place": "the interior of NiGe", "sort": "as an interstitial", "height_over_the_boundary_A": 7.1, "neighbours": "1 Ge at 1.80 Å and 3 Ni at 1.94 to 2.02 Å", "counts_as_the_interface": false, "energy_eV": {"r2SCAN": 1.92, "HSE06": 2.08}}, {"relaxed_in": "r2SCAN", "place": "the interior of NiGe", "sort": "in place of Ni", "height_over_the_boundary_A": 8.1, "neighbours": "3 Ge at 1.90 to 1.95 Å", "replaces_atom": 132, "moved_off_that_site_A": 1.1, "counts_as_the_interface": false, "energy_eV": {"r2SCAN": 1.65}}, {"relaxed_in": "r2SCAN", "place": "the interior of NiGe", "sort": "in place of Ni", "height_over_the_boundary_A": 8.5, "neighbours": "3 Ge at 1.95 to 2.14 Å and 1 Ni at 1.98 Å", "replaces_atom": 131, "moved_off_that_site_A": 1.2, "counts_as_the_interface": false, "energy_eV": {"r2SCAN": 1.51}}, {"relaxed_in": "r2SCAN", "place": "the interior of NiGe", "sort": "as an interstitial", "height_over_the_boundary_A": 8.8, "neighbours": "1 Ge at 1.80 Å and 3 Ni at 1.94 to 2.03 Å", "counts_as_the_interface": false, "energy_eV": {"r2SCAN": 1.98}}], "change_in_an_electrons_potential_energy": {"about": "In r²SCAN, with the dopant on that lowest site: the median over the other atoms in slices of 4 Å, against the deep atoms of Ge.", "height_over_the_boundary_A": [-29, -26, -22, -19, -14, -10, -6, -2, 2, 6, 10, 14, 17], "eV": [0.0, 0.0, 0.0, 0.0, 0.0, 0.0, -0.01, -0.01, 0.01, 0.01, 0.01, 0.01, 0.01]}, "structures": {"about": "Cartesian positions in Å, both relaxed in r²SCAN. The doped one has the lowest site at the interface, and began from PET-MAD's relaxed structure. Atoms count from 1.", "cell": [[-8.0261, 0.0, 0.0], [-4.013, -8.0261, 0.0], [0.0, 0.0, 61.3178]], "boundary_z": 37.63, "held_atoms": [1, 2, 8, 9, 15, 16, 22, 23, 29, 30, 31, 32, 33, 34, 35, 36, 161, 164, 165, 169, 170, 171, 172, 173, 174, 175, 176], "clean": ["Ge -8.327 -8.018 7.884", "Ge -7.975 -6.011 9.213", "Ge -1.960 -1.998 10.627", "Ge -6.022 -8.018 12.041", "Ge -8.028 -4.005 13.458", "Ge -8.022 -1.999 14.876", "Ge -6.016 -6.011 16.294", "Ge -4.314 -8.018 7.884", "Ge -3.962 -6.011 9.213", "Ge -5.973 -1.998 10.627", "Ge -10.035 -8.018 12.041", "Ge -4.015 -4.005 13.458", "Ge -4.009 -1.999 14.876", "Ge -10.029 -6.011 16.294", "Ge -4.315 -4.005 7.884", "Ge -3.962 -1.998 9.213", "Ge -9.986 -6.011 10.627", "Ge -2.009 -4.005 12.041", "Ge -8.028 -8.018 13.458", "Ge -8.022 -6.012 14.875", "Ge -2.003 -1.999 16.295", "Ge -8.328 -4.005 7.884", "Ge -7.975 -1.998 9.213", "Ge -5.973 -6.011 10.627", "Ge -6.022 -4.005 12.041", "Ge -4.015 -8.018 13.458", "Ge -4.009 -6.012 14.875", "Ge -6.016 -1.999 16.295", "H -9.834 -8.018 7.622", "H -7.677 -8.018 6.501", "H -11.690 -8.018 6.501", "H -5.821 -8.017 7.622", "H -5.822 -4.005 7.623", "H -3.665 -4.005 6.501", "H -9.835 -4.005 7.624", "H -7.679 -4.005 6.500", "Ge -6.015 -4.005 17.713", "Ge -4.008 -8.018 19.131", "Ge -4.008 -6.013 20.551", "Ge -6.014 -1.999 21.969", "Ge -10.027 -8.019 23.389", "Ge -4.007 -4.003 24.806", "Ge -4.011 -2.003 26.234", "Ge -10.023 -6.007 27.647", "Ge -1.994 -4.003 29.072", "Ge -8.004 -8.020 30.460", "Ge -2.002 -4.006 17.713", "Ge -8.022 -8.018 19.131", "Ge -8.021 -6.012 20.551", "Ge -2.001 -1.997 21.968", "Ge -6.014 -8.020 23.393", "Ge -8.021 -4.004 24.802", "Ge -8.017 -2.002 26.226", "Ge -6.014 -6.004 27.632", "Ge -6.019 -4.021 29.079", "Ge -4.020 -8.000 30.472", "Ge -6.015 -8.018 17.712", "Ge -8.022 -4.006 19.133", "Ge -8.021 -1.998 20.549", "Ge -6.015 -6.014 21.972", "Ge -6.013 -4.005 23.386", "Ge -4.005 -8.019 24.811", "Ge -4.002 -6.007 26.223", "Ge -6.019 -2.006 27.660", "Ge -10.029 -8.014 29.065", "Ge -4.002 -4.009 30.489", "Ge -10.028 -8.018 17.712", "Ge -4.009 -4.006 19.133", "Ge -4.008 -1.998 20.549", "Ge -10.028 -6.012 21.971", "Ge -2.002 -4.002 23.385", "Ge -8.023 -8.022 24.812", "Ge -8.023 -6.008 26.220", "Ge -1.996 -2.002 27.644", "Ge -6.009 -8.009 29.038", "Ge -8.023 -4.017 30.513", "Ge -8.034 -6.051 31.919", "Ge -1.992 -2.015 33.305", "Ge -2.011 0.002 34.707", "Ge -7.992 -3.668 36.175", "Ge -8.164 -0.377 36.301", "Ge -4.005 -6.008 31.919", "Ge -6.003 -1.899 33.290", "Ge -6.072 -0.025 34.925", "Ge -4.024 -4.022 35.978", "Ge -3.429 -2.050 37.419", "Ge -3.994 -1.988 31.882", "Ge -10.035 -6.097 33.370", "Ge -9.957 -4.063 34.710", "Ge -7.950 -7.972 36.207", "Ge -7.044 -6.281 37.838", "Ge -8.019 -1.973 31.887", "Ge -6.021 -5.994 33.326", "Ge -6.053 -3.903 34.651", "Ge -4.537 -5.991 37.373", "Ni -3.204 -5.627 39.341", "Ni -7.289 -4.038 38.423", "Ni -4.328 -7.911 38.760", "Ni -4.584 -1.475 39.584", "Ge -2.176 -1.241 39.582", "Ge -4.894 -3.820 39.074", "Ge -9.565 -4.264 38.578", "Ge -6.861 -1.760 38.917", "Ni -7.002 -0.674 40.966", "Ni -7.122 -7.166 40.094", "Ni -8.598 -2.871 40.408", "Ni -4.529 -4.414 41.367", "Ge -10.191 -4.484 41.231", "Ge -4.729 -6.772 40.774", "Ge -9.454 -7.114 40.092", "Ge -6.961 -4.830 40.625", "Ni -6.887 -3.663 42.636", "Ni -2.888 -2.164 41.725", "Ni -8.452 -5.973 42.143", "Ni -4.403 -7.430 43.036", "Ge -10.069 -7.528 42.881", "Ge -8.555 -1.749 42.454", "Ge -5.249 -2.107 41.848", "Ge -6.780 -7.850 42.342", "Ni -2.790 -5.189 43.443", "Ge -5.151 -5.120 43.577", "Ni -8.927 -2.122 37.745", "Ni -6.776 -6.695 44.350", "Ni -4.292 -0.951 43.841", "Ni -8.276 -2.455 44.701", "Ge -5.925 -2.504 44.584", "Ge -8.430 -4.795 44.142", "Ge -2.634 -2.848 44.004", "Ni -2.655 -1.679 46.018", "Ni -6.696 -0.182 45.124", "Ni -4.187 -3.954 45.522", "Ni -8.161 -5.463 46.401", "Ge -5.807 -5.525 46.289", "Ge -8.330 -7.805 45.856", "Ge -1.021 -0.128 45.258", "Ge -10.541 -5.875 45.690", "Ni -2.521 -4.713 47.698", "Ni -6.574 -3.202 46.813", "Ni -4.065 -6.998 47.196", "Ni -4.039 -0.470 48.115", "Ge -1.688 -0.535 47.999", "Ge -4.190 -2.807 47.545", "Ge -8.928 -3.136 46.936", "Ge -6.416 -0.868 47.391", "Ni -10.414 -7.730 49.405", "Ni -6.454 -6.233 48.504", "Ni -7.957 -1.975 48.898", "Ni -3.908 -3.528 49.793", "Ge -9.568 -3.552 49.637", "Ge -4.073 -5.838 49.193", "Ge -8.797 -6.158 48.640", "Ge -6.293 -3.890 49.076", "Ni -6.317 -2.745 51.091", "Ni -2.323 -1.271 50.255", "Ni -7.833 -4.985 50.593", "Ni -3.788 -6.484 51.423", "Ge -9.451 -6.551 51.407", "Ge -7.968 -0.801 50.918", "Ge -4.679 -1.190 50.347", "Ge -6.164 -6.933 50.762", "Ni -6.199 -5.740 52.740", "Ni -2.194 -4.256 51.807", "Ni -7.706 -8.019 52.254", "Ni -7.701 -1.494 53.126", "Ge -5.348 -1.563 53.013", "Ge -7.874 -3.815 52.664", "Ge -4.553 -4.171 52.068", "Ge -1.996 -1.959 52.549", "Ni -2.071 -0.742 54.432", "Ni -10.135 -7.265 53.550", "Ni -3.611 -3.020 53.935", "Ni -7.586 -4.522 54.818", "Ge -5.234 -4.591 54.704", "Ge -7.746 -6.860 54.256", "Ge -4.461 -7.197 53.663", "Ge -9.975 -4.928 54.111"], "doped": ["Ge -8.327 -8.018 7.715", "Ge -7.975 -6.011 9.044", "Ge -1.961 -2.007 10.460", "Ge -6.027 -8.029 11.877", "Ge -8.034 -4.023 13.297", "Ge -8.032 -2.019 14.717", "Ge -6.026 -6.039 16.138", "Ge -4.314 -8.018 7.715", "Ge -3.962 -6.011 9.044", "Ge -5.974 -2.007 10.460", "Ge -10.040 -8.029 11.877", "Ge -4.021 -4.023 13.297", "Ge -4.019 -2.019 14.717", "Ge -10.039 -6.039 16.138", "Ge -4.315 -4.005 7.715", "Ge -3.962 -1.998 9.044", "Ge -9.987 -6.020 10.460", "Ge -2.014 -4.015 11.877", "Ge -8.034 -8.036 13.297", "Ge -8.032 -6.032 14.716", "Ge -2.013 -2.026 16.139", "Ge -8.328 -4.005 7.715", "Ge -7.975 -1.998 9.044", "Ge -5.974 -6.020 10.460", "Ge -6.027 -4.015 11.877", "Ge -4.021 -8.036 13.297", "Ge -4.019 -6.032 14.716", "Ge -6.026 -2.026 16.139", "H -9.834 -8.018 7.452", "H -7.677 -8.018 6.331", "H -11.690 -8.018 6.331", "H -5.821 -8.017 7.453", "H -5.822 -4.005 7.453", "H -3.665 -4.005 6.331", "H -9.835 -4.005 7.454", "H -7.679 -4.004 6.331", "Ge -6.030 -4.036 17.559", "Ge -4.024 -8.055 18.982", "Ge -4.027 -6.052 20.405", "Ge -6.033 -2.046 21.823", "Ge -10.049 -8.070 23.245", "Ge -4.030 -4.057 24.671", "Ge -4.038 -2.057 26.103", "Ge -10.055 -6.081 27.505", "Ge -2.036 -4.082 28.927", "Ge -8.033 -8.094 30.348", "Ge -2.016 -4.036 17.560", "Ge -8.037 -8.054 18.982", "Ge -8.040 -6.051 20.405", "Ge -2.022 -2.045 21.822", "Ge -6.038 -8.071 23.248", "Ge -8.044 -4.059 24.666", "Ge -8.044 -2.059 26.094", "Ge -6.040 -6.075 27.493", "Ge -6.047 -4.095 28.940", "Ge -4.047 -8.061 30.359", "Ge -6.029 -8.047 17.560", "Ge -8.037 -4.043 18.982", "Ge -8.039 -2.038 20.401", "Ge -6.034 -6.060 21.828", "Ge -6.036 -4.053 23.247", "Ge -4.030 -8.080 24.667", "Ge -4.031 -6.073 26.080", "Ge -6.047 -2.069 27.533", "Ge -10.057 -8.077 28.944", "Ge -4.036 -4.089 30.360", "Ge -10.042 -8.047 17.559", "Ge -4.024 -4.043 18.982", "Ge -4.027 -2.038 20.400", "Ge -10.047 -6.058 21.828", "Ge -2.024 -4.050 23.246", "Ge -8.047 -8.079 24.671", "Ge -8.049 -6.069 26.081", "Ge -2.024 -2.064 27.517", "Ge -6.037 -8.071 28.920", "Ge -8.064 -4.115 30.354", "Ge -8.072 -6.121 31.806", "Ge -2.000 -2.125 33.163", "Ge -2.014 -0.106 34.540", "Ge -7.996 -3.634 36.159", "Ge -8.232 -0.408 36.209", "Ge -4.035 -6.066 31.825", "Ge -6.077 -2.036 33.124", "Ge -6.194 -0.175 34.721", "Ge -4.015 -4.039 35.885", "Ge -3.437 -2.117 37.397", "Ge -4.028 -2.075 31.762", "Ge -10.061 -6.162 33.283", "Ge -9.934 -4.121 34.641", "Ge -8.055 -8.279 35.879", "Ge -6.838 -6.141 37.945", "Ge -8.063 -2.081 31.711", "Ge -6.066 -6.058 33.230", "Ge -6.083 -3.976 34.587", "Ge -4.357 -6.006 37.301", "Ni -3.188 -5.597 39.326", "Ni -7.264 -3.938 38.434", "Ni -4.426 -7.870 38.745", "Ni -4.587 -1.396 39.546", "Ge -2.197 -1.217 39.564", "Ge -4.876 -3.768 39.050", "Ge -9.530 -4.253 38.574", "Ge -6.883 -1.665 38.899", "Ni -7.003 -0.605 40.954", "Ni -7.084 -7.125 40.101", "Ni -8.597 -2.817 40.396", "Ni -4.522 -4.365 41.351", "Ge -10.185 -4.440 41.227", "Ge -4.708 -6.724 40.781", "Ge -9.420 -7.067 40.093", "Ge -6.959 -4.766 40.631", "Ni -6.867 -3.623 42.644", "Ni -2.887 -2.115 41.707", "Ni -8.434 -5.928 42.142", "Ni -4.386 -7.396 43.040", "Ge -10.051 -7.487 42.878", "Ge -8.542 -1.709 42.445", "Ge -5.248 -2.056 41.819", "Ge -6.762 -7.810 42.348", "Ni -2.775 -5.153 43.443", "Ge -5.135 -5.085 43.570", "Ni -8.965 -2.097 37.717", "Ni -6.764 -6.656 44.350", "Ni -4.283 -0.918 43.831", "Ni -8.267 -2.419 44.692", "Ge -5.913 -2.470 44.582", "Ge -8.417 -4.758 44.145", "Ge -2.626 -2.811 43.991", "Ni -2.647 -1.653 46.015", "Ni -6.683 -0.153 45.121", "Ni -4.174 -3.922 45.515", "Ni -8.149 -5.438 46.402", "Ge -5.793 -5.495 46.290", "Ge -8.318 -7.777 45.852", "Ge -1.012 -0.097 45.257", "Ge -10.532 -5.847 45.688", "Ni -2.511 -4.691 47.697", "Ni -6.566 -3.175 46.809", "Ni -4.055 -6.974 47.196", "Ni -4.030 -0.449 48.112", "Ge -1.679 -0.514 47.997", "Ge -4.180 -2.785 47.543", "Ge -8.920 -3.111 46.929", "Ge -6.408 -0.845 47.387", "Ni -10.408 -7.713 49.404", "Ni -6.446 -6.213 48.503", "Ni -7.950 -1.958 48.895", "Ni -3.903 -3.512 49.791", "Ge -9.562 -3.536 49.638", "Ge -4.065 -5.820 49.194", "Ge -8.791 -6.140 48.638", "Ge -6.288 -3.872 49.073", "Ni -6.315 -2.734 51.090", "Ni -2.319 -1.259 50.251", "Ni -7.828 -4.974 50.592", "Ni -3.784 -6.476 51.424", "Ge -9.446 -6.542 51.408", "Ge -7.963 -0.791 50.919", "Ge -4.676 -1.177 50.343", "Ge -6.162 -6.923 50.760", "Ni -6.199 -5.740 52.740", "Ni -2.193 -4.249 51.807", "Ni -7.704 -8.015 52.253", "Ni -7.701 -1.494 53.126", "Ge -5.348 -1.563 53.013", "Ge -7.872 -3.811 52.665", "Ge -4.554 -4.167 52.065", "Ge -1.997 -1.954 52.545", "Ni -2.071 -0.742 54.432", "Ni -10.135 -7.265 53.550", "Ni -3.611 -3.020 53.936", "Ni -7.586 -4.522 54.818", "Ge -5.234 -4.591 54.704", "Ge -7.746 -6.860 54.256", "Ge -4.461 -7.197 53.663", "Ge -9.975 -4.928 54.112", "O -8.041 -6.706 36.733"]}, "notes_on_the_results": {"warnings": ["In r²SCAN the Fermi level of the clean and doped cells lies at or past a band edge of Ge. Carriers then limit the shift, which depends on the method's gap and the slab's thickness.", "Inside NiGe, r²SCAN puts O 0.41 eV lower in place of Ni, so the main value from there isn't counted from its lowest site."]}, "run_times": ["r²SCAN relaxation in our DFT code, 47 runs (176 to 177 atoms): 513 to 2,753 s each on 16 vCPUs (AMD EPYC, Intel Xeon).", "search of the dopant's sites with the learned potential PET-MAD (176 atoms): 951 s on 16 vCPUs (Intel Xeon).", "r²SCAN single point in our DFT code, 10 runs (2 to 177 atoms): 5 to 251 s each on 16 vCPUs (AMD EPYC).", "r²SCAN single point in our DFT code, 18 runs (176 to 353 atoms): 300 to 1,679 s each on 32 vCPUs (AMD EPYC).", "HSE06 single point in our DFT code, 8 runs (176 to 177 atoms): 594 to 719 s each on 32 vCPUs (AMD EPYC).", "r²SCAN relaxation in our DFT code, 4 runs (352 to 353 atoms): 977 to 1,712 s each on 60 vCPUs (Intel Xeon).", "r²SCAN band edges of a bulk crystal in our DFT code, 2 runs (2 atoms): 6 to 7 s each on 16 vCPUs (AMD EPYC).", "HSE06 band edges of a bulk crystal in our DFT code (2 atoms): 9 s on 16 vCPUs (AMD EPYC)."]}